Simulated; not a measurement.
{"formula": "Au2AgAl", "space_group": "Imm2", "property": "plasma frequency and Fermi velocity", "method": {"name": "r²SCAN", "program": "The DFT code and BoltzTraP2 26.3.1", "known_error": "In our tests on 28 metals, its plasma frequencies missed the measured ones by 13% in the median and were mostly too high, most of all in the magnets Fe and FeSn, at 1.7 and 2.6 times the measured."}, "notes": ["BoltzTraP2 interpolated the bands from 485 irreducible k-points. The sums over the Fermi surface are at 300 K, without spin–orbit coupling. The plasma frequency is Drude's, unscreened. All electrons are taken to have one mean free path λ, which isn't calculated. Correlations that make electrons heavier are left out."], "caution": "The crystal's structure or ground state is in some doubt; see the notes after the results.", "values": {"plasma_frequency_eV": 6.53, "rms_fermi_velocity_1e5_m_per_s": 11.0, "resistivity_times_mean_free_path_1e-16_ohm_m2": 13.3, "lowest_plasma_frequency_eV": 5.41, "highest_plasma_frequency_eV": 7.16, "resistivity_times_mean_free_path_along_best_axis_1e-16_ohm_m2": 11.4, "resistivity_times_mean_free_path_along_worst_axis_1e-16_ohm_m2": 17.1}, "structure": {"cell": {"a": 3.617, "b": 4.234, "c": 8.726}, "sites": [["Au", "2a", 0, 0, 0], ["Au", "2b", 0, 0.5, 0.2332], ["Ag", "2a", 0, 0, 0.4616], ["Al", "2b", 0, 0.5, 0.7201]], "relaxed_in": "r²SCAN", "starting_structure": "a calculated one from the Alexandria database"}, "ground_state": {"method": "r²SCAN", "program": "dft", "energy_above_hull_meV_per_atom": 58, "magnetic_order": "none"}, "notes_on_the_results": {"notes": ["The plasma frequency is 7.16 eV along a, 6.89 along b and 5.41 along c, with a root mean square of 6.53. On their own k-mesh, these sums have 0.22 states per eV and atom at the Fermi level.", "The resistivity times λ is 11.4 × 10⁻¹⁶ Ω m² along a, 12.5 along b and 17.1 along c, with a harmonic mean of 13.3.", "The remaining notes are on the crystal's structure and ground state.", "Another structure of this formula, one from Alexandria in space group P4/mmm, lies 45 meV per atom below the crystal."]}, "run_times": {"this_property": ["r²SCAN single point with band energies, 3 runs (4 atoms, 768 k-points): from 23 s (bands at 320 k-points) to 29 s (bands at 485 k-points) on 4 vCPUs, summing to 76 s.", "BoltzTraP2, band interpolation and Boltzmann transport, 2 runs (4 atoms, 3 bands): 6 s (202 irreducible k-points) and 6 s (485 irreducible k-points) on 4 vCPUs (AMD EPYC).", "Together these used 5.9 vCPU-minutes."]}}